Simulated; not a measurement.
{"formula": "GaAlS2", "space_group": "C2/c", "property": "effective masses", "method": {"name": "r²SCAN+rVV10 without spin–orbit coupling or phonons, as the bare bands' conductivity masses, averaged over each edge's carriers at 300 K", "program": "The DFT code and BoltzTraP2 26.3.1", "known_error": "In our tests against HSE06 with spin–orbit coupling, r²SCAN's mean masses were 8% off for the electrons of 12 semiconductors and 13% off for the holes of nine, which were mostly too light."}, "notes": ["A carrier's mass is the harmonic mean over directions.", "The distance to the next band is the least at one k-point, among the states within 0.1 eV of the edge.", "Coordinates of k are in the reciprocal axes of the conventional cell.", "The remaining notes are on the crystal's structure and ground state.", "The gap in r²SCAN+rVV10 is typically 20 to 30% too narrow, by our tests."], "structure": {"cell": {"a": 10.19, "b": 10.143, "c": 14.58, "beta": 98.09}, "sites": [["Ga", "8f", 0.0732, 0.2166, 0.384], ["Ga", "8f", 0.2341, 0.111, 0.8806], ["Al", "8f", 0.1026, 0.1981, 0.6603], ["Al", "8f", 0.1423, 0.4471, 0.8409], ["S", "4e", 0, 0.4249, 0.25], ["S", "4e", 0, 0.9387, 0.25], ["S", "8f", 0.0519, 0.3083, 0.9354], ["S", "8f", 0.2275, 0.0894, 0.5691], ["S", "8f", 0.2457, 0.1838, 0.2458]], "relaxed_in": "r²SCAN+rVV10", "starting_structure": "a calculated one from the Alexandria database"}, "values": {"electron_mass_mₑ": 0.52, "electron_masses_by_direction_mₑ": {"at 9° from [101]": 0.34, "along b": 0.62, "at 11° from [10−1]": 0.88}, "electron_density_of_states_mass_mₑ": 1.1, "effective_density_of_conduction_states_at_300_K_per_cm3": 2.9e+19, "conduction_bottom_at": "near k = (0.28, 0, −0.44)", "distance_to_the_next_conduction_band_eV": 0.2, "hole_mass_mₑ": 0.72, "hole_masses_by_direction_mₑ": {"at 10° from the normal to the ab plane": 0.42, "at 10° from a": 0.97, "along b": 1.4}, "hole_density_of_states_mass_mₑ": 0.78, "effective_density_of_valence_states_at_300_K_per_cm3": 1.7e+19, "valence_top_at": "Γ", "distance_to_the_next_valence_band_eV": 0.33}, "ground_state": {"method": "r²SCAN+rVV10", "program": "dft", "energy_above_hull_meV_per_atom": 167, "magnetic_order": "none"}, "run_times": {"this_property": ["r²SCAN+rVV10 single point with band energies, 7 runs (32 atoms, 16 k-points): from 5 s (bands at 1 k-point) to 57 s (bands at 253 k-points) on 16 vCPUs (AMD EPYC), summing to 4.3 min.", "BoltzTraP2, band interpolation and Boltzmann transport (32 atoms, 4 bands, 666 irreducible k-points): 14 s on 4 vCPUs (AMD EPYC).", "Together these used 70 vCPU-minutes."]}}